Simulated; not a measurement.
{"formula": "In2ZrF6", "space_group": "P-3m1", "property": "band gap", "method": {"name": "HSE06, without phonons or spin–orbit coupling, but for the values that name the coupling", "program": "dft", "known_error": "In our tests on 31 oxides and halides of Zn, Cd, Ga, In, Ge, Sn or Sb, HSE06's gap was nearly always narrower than the measured one, by 0.55 eV on average."}, "caution": "The crystal's structure or ground state is in some doubt; see the notes after the results.", "structure": {"cell": {"a": 5.794, "c": 6.579}, "sites": [["In", "2d", "1/3", "2/3", 0.5861], ["Zr", "1a", 0, 0, 0], ["F", "6i", 0.1629, 0.8371, 0.8209]], "relaxed_in": "r²SCAN", "starting_structure": "a calculated one from the Open Quantum Materials Database"}, "values": {"band_gap_eV": 1.67, "gap_type": "indirect", "valence_top_at": "Γ", "conduction_bottom_at": "K", "least_direct_gap_eV": 2.76, "least_direct_gap_at": "Γ", "band_gap_with_spin_orbit_eV": 1.66}, "ground_state": {"method": "r²SCAN", "program": "dft", "energy_above_hull_meV_per_atom": 31, "band_gap_eV": 1.33, "magnetic_order": "none"}, "notes_on_the_results": {"notes": ["The gap with spin–orbit coupling is HSE06's, less the 0.01 eV that the coupling takes from the gap in r²SCAN on this structure.", "The remaining notes are on the crystal's structure and ground state.", "The crystal's relaxation moved far from the starting structure."]}, "run_times": {"this_property": ["HSE06 single point with band energies (9 atoms, 100 k-points, bands at 2 k-points): 17 s on 16 vCPUs (AMD EPYC).", "r²SCAN+SOC single point with band energies (9 atoms, 4×4×4 k-mesh, with a search for the band edges over many further k-points): 6 s on 16 vCPUs (Intel Xeon).", "Together these used 6.1 vCPU-minutes.", "Of these, the runs added for a study of the band edges with spin–orbit coupling (methods run: r²SCAN+SOC) used 96 vCPU-seconds.", "A calculation may also rest on runs that weren't added for it."]}}